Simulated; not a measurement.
{"formula": "Yb(H2SO4)2(HSO4)2", "space_group": "P-1", "property": "relaxed structure and formation energy", "method": {"name": "r²SCAN+rVV10", "program": "dft", "known_error": "On molecular and organic crystals with hydrogen in our tests, none with a Hubbard U, it put 14 formation energies 0.1 eV per atom below their measured enthalpies, and made volumes 5% too small, on average. Its competing phases and elements may have used any of our builds. Put on one zero, their energies agreed within 0.13 meV per atom in nine of ten, but about one magnetic run in fifty ended in another state."}, "notes": ["The values with spin–orbit coupling rest on a further run, with no atom moved. All the others leave it out.", "The hull is built from a list of measured and predicted phases of these elements, in the same method. Most of those were relaxed by a learned potential and then loosely by DFT, which in a few left the potential's cell as it was.", "The formation energy leaves out zero-point energy, which matters with so much hydrogen.", "A label such as H1 counts that element's sites, in the structure's order.", "The formation energy is relative to fcc Yb, H₂ molecules, orthorhombic S₈ and O₂ molecules.", "Our list of phases has no other structure of this formula, so none was compared.", "r²SCAN binds trivalent Yb too weakly, by about 0.6 eV for each Yb atom beyond its usual error, and divalent YbCl₂ by 0.4, in our tests against measurement.", "With spin–orbit coupling a gap in r²SCAN+rVV10 is usually too narrow, so it needn't be nearer the real one than the gap without."], "caution": "Some of these results are doubtful; see the notes after them.", "values": {"formation_energy_eV_per_atom": -1.478, "energy_above_hull_meV_per_atom": 51, "cohesive_energy_eV_per_atom": 4.22, "band_gap_eV": 0.45, "gap_is_direct": false, "least_direct_gap_eV": 0.47, "density_g_per_cm3": 2.94, "volume_Å3_per_atom": 11.77, "magnetic_order": "none", "formation_energy_with_spin_orbit_eV_per_atom": -1.473, "band_gap_with_spin_orbit_eV": 0.0, "dimensions_of_bonding": 1, "is_polar": false, "nearest_neighbours_Å": {"H–O": 1.0, "S–O": 1.44, "Yb–O": 2.33}, "neighbours": {"Yb": "6 O (4 at 2.33 and 2 at 2.36 Å) [YbO₆ octahedron, angles 85 to 95°]", "H1, H2 and H3": "1 O at 1.00 to 1.02 Å, facing 1 O at 1.51 to 1.71 Å (O–H···O 164 to 179°)", "S1 and S2": "4 O at 1.44 to 1.56 Å", "O1, O5 and O6": "1 S at 1.44 to 1.45 Å and 1 Yb at 2.33 to 2.36 Å", "O2, O3 and O7": "1 H at 1.00 to 1.02 Å and 1 S at 1.53 to 1.56 Å", "O4 and O8": "1 S at 1.44 to 1.47 Å"}, "lowest_mixture_of_other_formulas": [{"formula": "H2SO4", "space_group": "P2_1/c", "share_of_atoms": 0.432, "formation_energy_eV_per_atom": -1.233, "structure_is_from": "the Materials Project"}, {"formula": "Yb2(SO4)3", "space_group": "C2/c", "share_of_atoms": 0.315, "formation_energy_eV_per_atom": -2.212, "structure_is_by_analogy": true}, {"formula": "(H3O)HSO4", "space_group": "P2_1/c", "share_of_atoms": 0.247, "formation_energy_eV_per_atom": -1.214, "structure_is_from": "the Materials Project"}, {"formula": "S", "share_of_atoms": 0.006}], "energy_above_that_mixture_meV_per_atom": 51}, "structure": {"cell": {"a": 5.273, "b": 7.874, "c": 8.16, "alpha": 88.14, "beta": 73.52, "gamma": 78.09}, "sites": [["Yb", "1a", 0, 0, 0], ["H", "2i", 0.2503, 0.0328, 0.4151], ["H", "2i", 0.2889, 0.4722, 0.6539], ["H", "2i", 0.3285, 0.5306, 0.1926], ["S", "2i", 0.0821, 0.3407, 0.2599], ["S", "2i", 0.4708, 0.8198, 0.2504], ["O", "2i", 0.0315, 0.7508, 0.8426], ["O", "2i", 0.1452, 0.5449, 0.6049], ["O", "2i", 0.2284, 0.4652, 0.1361], ["O", "2i", 0.2608, 0.2398, 0.3474], ["O", "2i", 0.2724, 0.1291, 0.7703], ["O", "2i", 0.3524, 0.8737, 0.1116], ["O", "2i", 0.2711, 0.9044, 0.4214], ["O", "2i", 0.4898, 0.6323, 0.2779]], "relaxed_in": "r²SCAN+rVV10", "before_relaxation": {"source": "a guess, made by putting other elements into another crystal's structure, and relaxing or resizing it with learned potentials", "space_group": "P-1", "cell": {"a": 5.463, "b": 7.837, "c": 8.715, "alpha": 88.35, "beta": 76.63, "gamma": 80.25}, "sites": [["Yb", "1a", 0, 0, 0], ["H", "2i", 0.2802, 0.0342, 0.3872], ["H", "2i", 0.2807, 0.4759, 0.6729], ["H", "2i", 0.3145, 0.5266, 0.2007], ["S", "2i", 0.0652, 0.3361, 0.2606], ["S", "2i", 0.4662, 0.8225, 0.2332], ["O", "2i", 0.038, 0.7604, 0.8406], ["O", "2i", 0.1502, 0.5511, 0.6241], ["O", "2i", 0.2099, 0.4606, 0.1494], ["O", "2i", 0.2249, 0.2397, 0.3529], ["O", "2i", 0.288, 0.119, 0.8108], ["O", "2i", 0.3141, 0.8722, 0.1179], ["O", "2i", 0.3206, 0.905, 0.394], ["O", "2i", 0.4943, 0.6362, 0.2623]]}}, "notes_on_the_results": {"notes": ["DFT reaches this structure both by itself and after a learned potential has taken the relaxation's first steps. No distortion of lower symmetry was looked for, except any that an order of spins or orbitals brings, so the crystal may be unstable against one.", "With a gap as narrow as this crystal's, r²SCAN+rVV10 can put the wrong valley lowest, as it does in Ge.", "Through its 6 O, Yb shares corners with 6 S. Through its 4 O, S1 shares a corner with 1 Yb. Through its 4 O, S2 shares corners with 2 Yb.", "The strongest bonds, judged by their lengths, form chains, and the shortest contact between those is H–O at 1.51 Å. Between atoms other than H it is O–O at 2.53 Å.", "No moments survive from a start with parallel spins.", "The band gap is indirect, from the zone-boundary point k = (0.5, 0, 0) to Γ. The least direct gap lies at Γ. r²SCAN puts ytterbium's filled 4f states too high, so the real gap may be much wider than r²SCAN's. Here k is in the reciprocal axes of the conventional cell.", "With spin–orbit coupling any gap is at most 0.01 eV.", "The ground state's energy and bands, with and without spin–orbit coupling, are from runs with 0.005 eV of smearing, since a wider one can hold a slight gap open. Its structure was relaxed with 0.05 eV."]}, "run_times": {"relaxation_and_ground_state": ["The learned potential PET-MAD, first guess at the structure, which DFT may not use (27 atoms): 22 s on 4 vCPUs (AMD EPYC).", "r²SCAN+rVV10 single point, 5 runs (27 atoms): from 12 s (32 k-points, spin-polarised) to 28 s (144 k-points) on 16 vCPUs (Intel Xeon), summing to 91 s.", "r²SCAN+rVV10 relaxation, 4 runs (27 atoms): from 17 s (32 k-points, 7 steps) to 41 s (60 k-points, 12 steps) on 16 vCPUs (Intel Xeon), summing to 1.8 min.", "r²SCAN+rVV10 single point with band energies, 2 runs (27 atoms, 84 k-points): 20 s (bands at 29 k-points) and 32 s (bands at 259 k-points) on 16 vCPUs (Intel Xeon).", "r²SCAN+rVV10+SOC single point with band energies, 2 runs (27 atoms, 45 k-points): 16 s (with a search for the band edges over many further k-points) and 36 s (bands at 14 k-points) on 16 vCPUs.", "r²SCAN+rVV10 single point, 2 runs (27 atoms): 39 s (45 k-points) and 3.5 min (144 k-points) on 4 vCPUs (Intel Xeon).", "r²SCAN+rVV10 single point with band energies (27 atoms, 84 k-points, bands at 259 k-points): 81 s on 16 vCPUs (Intel Xeon).", "r²SCAN+rVV10 single point with band energies (27 atoms, 84 k-points, bands at 29 k-points): 85 s on 4 vCPUs (Intel Xeon).", "r²SCAN+rVV10+SOC single point with band energies (27 atoms, 45 k-points, bands at 14 k-points): 2.3 min on 16 vCPUs (Intel Xeon).", "Together these used 2.7 vCPU-hours."]}}